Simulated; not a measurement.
{"film": "amorphous In–Si oxide (In:Si = 5:1)", "defect": "an oxygen vacancy", "series": "Oxygen vacancies in amorphous In–Si oxide (In:Si = 5:1), from site to site", "method": "Plane-wave PAW DFT in our DFT code, at the one k-point (¼, ¼, ¼) and at the film's own fixed lattice. r²SCAN found the structures, with the middle of a smooth cutoff at 330 eV in the searches and then at 540 eV. HSE06, DD-PBE0 and HISS are single points at those structures, at 510 eV. DD-PBE0 has 1/ε∞ = 0.274 of exact exchange, by the film's calculated ε∞, and HISS is a double range-separated hybrid. An even number of electrons was relaxed without spin, and then tested for a lower magnetic state in r²SCAN, but in the hybrids only at saddles with a narrow gap. \"HSE06, relaxed\" is no single point, but has each structure converged again in HSE06. At each charge DFT relaxed starting structures about the site, and for a full shell that stayed there a learned potential proposed more. The lowest form at the site was taken, which needn't be the lowest in the cell. Where hops were searched, it then settled, step by step, into any lower minimum that it reaches with its electrons kept, either over less than 0.2 eV or, if that minimum is no hop away, by a way no higher than its lowest hop. Values are for the settled form unless they say otherwise. A vacancy lies at that O site of the perfect film which is left over when all O are matched to those by the least movement, so it can move while trapped electrons stay on some of the same metals. An ionised one often settles at another site, and its main level then includes that move. Annealing, which wasn't done, would let an ionised one find lower sites and the glass close up further about it, and so raise its levels. Where no other start held two electrons, some moved metals or an O by 1 to 3 Å to make room for them, and how fast such a form arises is unknown. A formation energy has the Fermi level at the conduction edge, counts O from ½O₂ and H from ½H₂ at rest, and has Kumagai and Oba's correction for a charge's images. A level (q/q′) is the Fermi level at which those charges tie. Levels are counted from the same method's conduction edge in the perfect cell, with its atoms at rest, so a negative one is in the gap and a positive one in the band. That edge is at Γ, from a 2×2×2 mesh. Electrons that spread over more than a quarter of the atoms are the band's, and give no value. Atoms' shares and charges, lengths and harmonic wavenumbers are r²SCAN's. A free energy adds the ideal gas and three modes for each atom that comes or goes, and no other change in the film's vibrations or edges. To see whether the glass itself had relaxed, each full shell's form was undone, with any missing O put back in the best of up to 25 holes. A form one hop away wasn't, and may include such a gain. It's the end of one of the lowest few hops, and others may end lower. A metal counts as bonded to O and to H within 2.65 and 2.45 Å for In and 2.15 and 1.95 Å for Si. A bond to O is broken or made if it passes that by 0.15 Å on both sides. Coordinates are in Å from the O, the vacant site, the H or the middle of two H.", "film's_making": "The film is modelled by 6 cubic and periodic cells of 155 atoms, with no surface and no hydrogen of their own. They're fully oxidised (In at +3, Si at +4), so no cation dopes them, and they have no carriers. A learned potential cooled each from a melt, at 30 K/ps from 1,900 to 700 K, at no pressure. Its cations began mixed at random, and cells so small can't show whether they would separate. r²SCAN relaxed the cells to zero pressure, though a cube keeps a shear stress, mostly of 1 to 2 GPa, and aged them: it put a vacancy (neutral, and +2) or a proton at each O, or a hydride beside each metal atom, relaxed, undid that and relaxed again, and kept forms that were over 0.04 eV lower with no O–O or metal–metal bond. A wider search can still find lower ones. A sputtered or ALD film isn't made so, and its structure may differ.", "known_errors": "A random sample of defects was repeated, across some tens of amorphous oxides of In or Sn with various other cations. At the same structures, 34 r²SCAN levels differed in VASP by 0.03 eV, and 70 formation energies by 0.05 (root mean squares; 2 and 4% of the gap). From each method's conduction edge, 136 levels lay on average 0.53 eV higher in r²SCAN than in the RPA with G₀W₀'s edge, and 0.38 higher in HSE06 (20 and 14% of G₀W₀'s gap). DD-PBE0's and HISS's differed from the RPA's by 2 and 4% of it (root mean squares), though their gaps are 19 and 23% wider. None of those was a one-electron level, or that of a hydroxyl's own search. The following tests are of the same methods in amorphous In–Ga–Zn oxides, and not in this film. At 34 sites r²SCAN's search was repeated with twice the effort and another seed. Of their 60 forms, 49 kept their energy within 0.05 eV. Seven came out lower, by up to 0.4 eV (about 30% of r²SCAN's gap), and four higher, by up to 0.75. Forms in five compositions were relaxed again in cells eight times as large, in r²SCAN at the lower cutoff and with no new search. Some bare vacancies then gave their electrons to the band, and fell by 0.4 to 1.5 eV (30% of r²SCAN's gap or more), so the small cell can hold forms that a film wouldn't. They were all three neutral ones whose filled level lay within 0.3 eV of the conduction edge, three of 13 from there to 0.7, and seven of nine at +1 within 0.6, but none of 13 deeper forms. With electrons kept at the defect, 39 levels moved by 0.05 eV (root mean square; 4% of that gap), and 81 formation energies by 0.06, but 20 others, in which more than five atoms move over 0.5 Å, by 0.18 (15%). Where the ionised vacancy barely stays at its site, how far it settles depends on the search. ", "lab_check": "Nothing that this method gives for defects in this film has been checked against measurements. Against six measured amorphous oxides with Sn or Mg, HSE06's gaps were on average 31% too narrow, and HISS's and DD-PBE0's 12 and 15% off (root mean squares). What follows is of the same method in oxides of In, Ga and Zn alone. We found no measured thermodynamic level or formation energy of this defect in an amorphous film, so those and their trends with composition are unchecked. In crystalline ZnO, each method makes the vacancy deep, with no stable +1 charge, as is observed. Its filled level's depth there was 32% (1.0 eV) less than its absorption peak's energy in HSE06, which misses our bar of 0.8 eV, and 9 to 11% less in DD-PBE0 and HISS. With no bar set, 53 neutral vacancies' filled levels in amorphous InGaZnO₄ were compared with the mean optical depths of states in two sorts of transistor, which were put down to vacancies only by comparison with DFT. On average HSE06's were 17 and 31% too shallow, DD-PBE0's 36 and 13% too deep, and HISS's within 15%. HSE06's gap of amorphous InGaZnO₄ is 21% under measured ones, and DD-PBE0's and HISS's are 8 to 9% over.", "cell": {"atoms": "In50 Si10 O95", "side_Å": 12.69, "film's_density_g/cm³": 6.14}, "site": "cell 5, site 101 (In2Si), an O that was chosen at random, apart from its cell's others", "that_O_in_the_perfect_film": {"its_metals_(and_how_many_O_each_has)": "Si at 1.63 Å (4 O), In at 2.10 Å (5 O), In at 2.40 Å (6 O)", "Bader_charge_e": -1.54, "electron's_potential_energy_over_the_mean_at_O_eV": -0.69, "atoms_within_3.5_Å_xyz": "O 0.00 0.00 0.00; Si 1.03 -1.13 -0.56; In -1.97 0.74 -0.04; In 0.64 1.36 -1.87; O 2.05 -0.20 -1.44; O 1.71 -1.84 0.73; O 0.36 -2.37 -1.38; In 0.15 -1.68 2.32; O -1.48 1.53 -2.00; O 1.09 0.08 2.88; O -2.83 -1.20 -0.55; O -1.99 -1.39 2.09; In 2.31 1.45 1.78; O 1.11 3.03 -0.83; O 0.07 -0.33 -3.37; O -2.28 2.07 1.60"}, "cell's_gap_eV": {"r²SCAN": 1.48, "HSE06": 2.53, "DD-PBE0": 3.47, "HISS": 3.5, "HSE06, relaxed": 2.61}, "calculated_static_permittivity_in_the_correction": 13.7, "charges": [{"charge": "+2", "starting_structures": "26, of which 10 went to another place or bonding", "has_settled_at_another_O_site": {"its_metals_(and_how_many_O_each_has)": "In at 2.12 Å (6 O), In at 2.18 Å (5 O), In at 2.23 Å (5 O), In at 2.26 Å (6 O)", "Bader_charge_e": -1.28, "electron's_potential_energy_over_the_mean_at_O_eV": -0.06}, "from_the_chosen_site_Å": 4.5, "film's_change": {"furthest_move": "O by 3.24 Å", "move_over_0.5_Å": "2 O and 1 In", "bonds_broken": "5 In–O", "bonds_made": "4 In–O and 1 Si–O"}, "atoms_within_3.5_Å_xyz": "O 0.10 0.77 2.00; In -0.27 -1.19 1.82; O 0.91 -0.40 -2.17; In 2.02 0.95 -0.99; In -2.27 1.20 0.55; In 0.49 -2.33 -1.25; O -0.76 -2.61 0.32; O 2.69 0.15 0.84; O 0.63 2.44 -1.42; O -2.39 -0.97 -1.48; O -2.38 -0.88 1.65; O -2.17 1.73 -1.56; In -0.68 1.43 -2.99; O -1.28 2.97 1.04", "formation_energy_eV": {"r²SCAN": 3.22, "HSE06": 3.27, "DD-PBE0": 4.1, "HISS": 4.32, "HSE06, relaxed": 3.33}, "of_which_the_images'_correction_in_r²SCAN_eV": 0.42, "a_lower_form_one_hop_away": {"hop": "the vacancy moves", "barrier_in_r²SCAN_eV": 0.45, "formation_energy_eV": {"r²SCAN": 2.6, "HSE06": 2.6, "DD-PBE0": 3.41, "HISS": 3.55, "HSE06, relaxed": 2.67}}, "formation_energy_at_the_chosen_site,_before_it_settles_eV": {"r²SCAN": 3.54, "HSE06": 3.63, "DD-PBE0": 4.47, "HISS": 4.75, "HSE06, relaxed": 3.7}}, {"charge": "+1", "starting_structures": "5, of which 3 gave electrons to the conduction band", "trapped_electrons": {"of_the_highest_filled_level": "In with 4 O has 30% (and gains 0.51 e), In with 5 O has 5% (and gains 0.09 e)", "closest_of_those_metals": "In–In at 3.13 Å, against 3.24 in the perfect film"}, "film's_change": {"furthest_move": "O by 1.11 Å", "move_over_0.5_Å": "1 O and 1 Si", "bonds_broken": "1 In–O", "bonds_made": "1 Si–O"}, "trapped_electrons'_Kohn–Sham_level_eV": {"r²SCAN": -0.44, "HSE06": -0.86, "DD-PBE0": -1.67, "HISS": -1.35, "HSE06, relaxed": -0.9}, "formation_energy_eV": {"r²SCAN": 4.18, "HSE06": 4.18, "DD-PBE0": 4.64, "HISS": 5.02, "HSE06, relaxed": 4.21}, "of_which_the_images'_correction_in_r²SCAN_eV": 0.08}, {"charge": "0", "starting_structures": "32", "trapped_electrons": {"of_the_highest_filled_level": "In with 4 O has 29% (and gains 0.88 e), In with 5 O has 8% (and gains 0.20 e)", "closest_of_those_metals": "In–In at 2.88 Å, against 3.24 in the perfect film"}, "film's_change": {"furthest_move": "O by 1.09 Å", "move_over_0.5_Å": "1 O and 1 Si", "bonds_broken": "1 In–O", "bonds_made": "1 Si–O"}, "atoms_within_3.5_Å_xyz": "In -1.69 0.68 0.13; In 0.43 1.21 -1.73; O 2.11 -0.04 -1.35; Si 1.95 -1.55 -0.72; O 1.83 -1.67 0.88; In 0.15 -1.66 2.28; O 0.74 -2.42 -1.37; O 1.09 0.12 2.87; O -2.02 -1.33 2.03; O -2.81 -1.30 -0.73; O 1.02 2.96 -0.77; In 2.26 1.48 1.77; O -1.61 1.67 -2.26; O 0.05 -0.39 -3.30", "trapped_electrons'_Kohn–Sham_level_eV": {"r²SCAN": -0.38, "HSE06": -0.83, "DD-PBE0": -1.63, "HISS": -1.26, "HSE06, relaxed": -0.95}, "formation_energy_eV": {"r²SCAN": 4.16, "HSE06": 3.97, "DD-PBE0": 4.04, "HISS": 4.5, "HSE06, relaxed": 3.96}}], "level_(+2/0)_from_the_conduction_edge_eV": {"r²SCAN": 0.47, "HSE06": 0.35, "DD-PBE0": -0.03, "HISS": 0.09, "HSE06, relaxed": 0.32}, "that_level_with_the_lower_forms_one_hop_away_eV": {"r²SCAN": 0.78, "HSE06": 0.69, "DD-PBE0": 0.32, "HISS": 0.47, "HSE06, relaxed": 0.65}, "stable_charge_at_the_conduction_edge,_before_any_hop": {"r²SCAN": "+2", "HSE06": "+2", "DD-PBE0": "0", "HISS": "+2", "HSE06, relaxed": "+2"}, "those_methods_agree_on_it": false, "levels_with_every_charge_at_the_chosen_site_eV": {"(+2/0)": {"r²SCAN": 0.31, "HSE06": 0.17, "DD-PBE0": -0.21, "HISS": -0.13, "HSE06, relaxed": 0.13}, "(+2/+1)": {"r²SCAN": 0.64, "HSE06": 0.54, "DD-PBE0": 0.17, "HISS": 0.27, "HSE06, relaxed": 0.51}, "(+1/0)": {"r²SCAN": -0.02, "HSE06": -0.21, "DD-PBE0": -0.6, "HISS": -0.53, "HSE06, relaxed": -0.25}}, "correlation_energy_U_there,_the_second_electron's_level_less_the_first's_eV": {"r²SCAN": -0.66, "HSE06": -0.76, "DD-PBE0": -0.77, "HISS": -0.8, "HSE06, relaxed": -0.76}, "repeats": [{"method": "Exact exchange with RPA correlation in our DFT code, on r²SCAN's orbitals, with a screening cutoff of 200 eV and at the same k-point and structures. The program warns of so coarse a mesh, but in one InGaZnO₄ cell a 2×2×2 one moved a level and two barriers by under 0.01 eV (about 1% of a barrier). The gap and the edge are G₀W₀'s, on r²SCAN, with a 2×2×2 mesh and a screening cutoff of 100 eV, and the images' correction is r²SCAN's.", "cell's_gap_eV": 2.87, "level_(+2/0)_from_the_conduction_edge_eV": -0.01}], "notes": ["At charge +1, in r²SCAN, the highest filled level lies over the conduction edge or within 0.6 eV of it, so in a larger cell the band may take its electrons.", "In DD-PBE0, the other charge is the stable one after that hop."], "note_on_the_runs": "A run of rough relaxations has up to four, with the time of all and the steps of the longest.", "run_times": ["rough r²SCAN relaxations of a search, in our DFT code, 37 runs (154 to 155 atoms): 44 to 1,621 s each on 4 vCPUs (AMD EPYC, AMD EPYC 9755, Intel Xeon).", "relaxations with a learned potential, and not DFT, 2 runs (154 atoms): 7 s each on one shared H100.", "r²SCAN relaxation and single point, in our DFT code, 5 runs (154 to 155 atoms): 213 to 552 s each on 8 vCPUs (AMD EPYC, AMD EPYC 9755).", "single points in HSE06, DD-PBE0, HISS, with the search for lower states, in our DFT code, 5 runs (154 to 155 atoms): 38 to 130 s each on one H100.", "HSE06 relaxation and single point, in our DFT code, 5 runs (154 to 155 atoms): 20 to 55 s each on one H100.", "the molecule O₂ in each method, in our DFT code (2 atoms): 195 s on 8 vCPUs (AMD EPYC).", "r²SCAN force constants by finite differences, in our DFT code (155 atoms): 219 s on 8 vCPUs (AMD EPYC 9755).", "single point with r²SCAN, then GW, in our DFT code (155 atoms): 36 s on one H100.", "single point with r²SCAN, then the RPA, in our DFT code, 2 runs (154 atoms): 80 to 87 s each on one H100.", "single points in r²SCAN, HSE06, DD-PBE0, HISS, with the search for lower states, in our DFT code (155 atoms): 107 s on one H100.", "single points in HSE06, with the search for lower states, in our DFT code (155 atoms): 32 s on one H100."]}